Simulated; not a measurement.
{"formula": "Mn3Ga2O8", "space_group": "C2/m", "property": "infrared spectrum", "method": {"name": "r²SCAN+U (U = 1.7 eV on Mn), from the harmonic vibrations at Γ and the Born charges, with those charges from Berry phases, and with the electronic permittivity in HSE06", "program": "dft", "known_error": "In our tests of r²SCAN on 200 measured infrared and Raman lines of 41 crystals, half of the frequencies were within 1.6% and nine in ten within 7%, soft ones worst, but no intensity was compared with a measurement; none of those tests was on a magnet."}, "notes": ["In our tests HSE06's electronic permittivity was 5% below the measured one in MnO, and 7 to 25% below PBEsol+U's in four oxides.", "By symmetry, the optical modes are 10Ag + 8Bg, seen in Raman spectra alone; and 7Au + 11Bu, seen in infrared spectra alone.", "Only a few kinds of bond are examined in naming a mode's motion, so it may also stretch others.", "The magnetic order has less symmetry than the atoms, and the modes are averaged over its domains, so any splitting that it causes is left out.", "The lines are at their harmonic, transverse frequencies. Stability away from Γ wasn't calculated. Intensities are areas, averaged over directions and for a mole of the formula as it's written. A relative one has the largest as 100, and is null where symmetry forbids the line. Brackets give the direction of the field that is absorbed. Only the main shares of the kinetic energy are given.", "The remaining notes are on the crystal's structure and ground state.", "In our tests on oxides, the gap in r²SCAN with a U missed measured ones by 0.5 eV on average, and was about as often too wide as too narrow.", "r²SCAN+U can choose the wrong magnetic order, or give one to a crystal that really has none."], "values": {"infrared_active_lines": 18, "strongest_line_cm-1": 511, "its_intensity_km_per_mol": 2580, "total_intensity_km_per_mol": 10136, "highest_polar_longitudinal_frequency_cm-1": 819, "lines": [{"frequency_cm-1": 138, "symmetry": "Bg", "relative_intensity": null, "raman_active": true, "kinetic_energy": "Mn 95%"}, {"frequency_cm-1": 152, "symmetry": "Bu (⊥ b)", "relative_intensity": 4, "raman_active": false, "kinetic_energy": "Mn 69%, Ga 20%"}, {"frequency_cm-1": 157, "symmetry": "Ag", "relative_intensity": null, "raman_active": true, "kinetic_energy": "Ga 78%, O 22%"}, {"frequency_cm-1": 161, "symmetry": "Au (∥ b)", "relative_intensity": 0, "raman_active": false, "kinetic_energy": "Ga 42%, Mn 40%, O 18%"}, {"frequency_cm-1": 219, "symmetry": "Bu (⊥ b)", "relative_intensity": 1, "raman_active": false, "kinetic_energy": "O 39%, Mn 32%, Ga 29%"}, {"frequency_cm-1": 220, "symmetry": "Ag", "relative_intensity": null, "raman_active": true, "kinetic_energy": "Ga 75%, O 24%"}, {"frequency_cm-1": 256, "symmetry": "Bg", "relative_intensity": null, "raman_active": true, "kinetic_energy": "Mn 62%, Ga 20%, O 18%"}, {"frequency_cm-1": 269, "symmetry": "Bu (⊥ b)", "relative_intensity": 36, "raman_active": false, "kinetic_energy": "O 45%, Mn 31%, Ga 24%"}, {"frequency_cm-1": 269, "symmetry": "Ag", "relative_intensity": null, "raman_active": true, "kinetic_energy": "O 59%, Ga 33%"}, {"frequency_cm-1": 276, "symmetry": "Au (∥ b)", "relative_intensity": 6, "raman_active": false, "kinetic_energy": "Mn 54%, O 30%, Ga 16%"}, {"frequency_cm-1": 283, "symmetry": "Bg", "relative_intensity": null, "raman_active": true, "kinetic_energy": "Ga 44%, O 33%, Mn 23%"}, {"frequency_cm-1": 314, "symmetry": "Bu (⊥ b)", "relative_intensity": 9, "raman_active": false, "kinetic_energy": "O 50%, Ga 33%, Mn 17%"}, {"frequency_cm-1": 321, "symmetry": "Bg", "relative_intensity": null, "raman_active": true, "kinetic_energy": "O 77%, Ga 17%", "motion": "stretches Ga–O"}, {"frequency_cm-1": 337, "symmetry": "Bu (⊥ b)", "relative_intensity": 9, "raman_active": false, "kinetic_energy": "Mn 50%, O 44%"}, {"frequency_cm-1": 346, "symmetry": "Au (∥ b)", "relative_intensity": 1, "raman_active": false, "kinetic_energy": "O 91%", "motion": "stretches Ga–O"}, {"frequency_cm-1": 377, "symmetry": "Bg", "relative_intensity": null, "raman_active": true, "kinetic_energy": "O 85%"}, {"frequency_cm-1": 396, "symmetry": "Ag", "relative_intensity": null, "raman_active": true, "kinetic_energy": "O 94%"}, {"frequency_cm-1": 418, "symmetry": "Ag", "relative_intensity": null, "raman_active": true, "kinetic_energy": "O 50%, Mn 44%"}, {"frequency_cm-1": 419, "symmetry": "Bu (⊥ b)", "relative_intensity": 43, "raman_active": false, "kinetic_energy": "O 78%, Mn 18%", "motion": "stretches Ga–O"}, {"frequency_cm-1": 423, "symmetry": "Au (∥ b)", "relative_intensity": 0, "raman_active": false, "kinetic_energy": "O 89%"}, {"frequency_cm-1": 460, "symmetry": "Bg", "relative_intensity": null, "raman_active": true, "kinetic_energy": "O 100%", "motion": "stretches Mn–O"}, {"frequency_cm-1": 486, "symmetry": "Ag", "relative_intensity": null, "raman_active": true, "kinetic_energy": "O 70%, Mn 28%", "motion": "stretches Mn–O"}, {"frequency_cm-1": 492, "symmetry": "Bu (⊥ b)", "relative_intensity": 71, "raman_active": false, "kinetic_energy": "O 57%, Mn 40%", "motion": "stretches Mn–O"}, {"frequency_cm-1": 511, "symmetry": "Au (∥ b)", "relative_intensity": 100, "raman_active": false, "kinetic_energy": "O 71%, Mn 24%", "motion": "stretches Mn–O and Ga–O"}, {"frequency_cm-1": 517, "symmetry": "Bu (⊥ b)", "relative_intensity": 1, "raman_active": false, "kinetic_energy": "O 76%", "motion": "stretches Mn–O and Ga–O"}, {"frequency_cm-1": 532, "symmetry": "Ag", "relative_intensity": null, "raman_active": true, "kinetic_energy": "O 99%", "motion": "stretches Ga–O"}, {"frequency_cm-1": 548, "symmetry": "Bu (⊥ b)", "relative_intensity": 12, "raman_active": false, "kinetic_energy": "O 62%, Mn 35%", "motion": "stretches Mn–O"}, {"frequency_cm-1": 549, "symmetry": "Bg", "relative_intensity": null, "raman_active": true, "kinetic_energy": "O 88%", "motion": "stretches Mn–O"}, {"frequency_cm-1": 565, "symmetry": "Au (∥ b)", "relative_intensity": 47, "raman_active": false, "kinetic_energy": "O 74%, Mn 26%", "motion": "stretches Mn–O"}, {"frequency_cm-1": 618, "symmetry": "Au (∥ b)", "relative_intensity": 1, "raman_active": false, "kinetic_energy": "O 97%", "motion": "stretches Mn–O"}, {"frequency_cm-1": 618, "symmetry": "Ag", "relative_intensity": null, "raman_active": true, "kinetic_energy": "O 89%", "motion": "stretches Mn–O"}, {"frequency_cm-1": 624, "symmetry": "Bu (⊥ b)", "relative_intensity": 8, "raman_active": false, "kinetic_energy": "O 94%", "motion": "stretches Ga–O and Mn–O"}, {"frequency_cm-1": 628, "symmetry": "Bg", "relative_intensity": null, "raman_active": true, "kinetic_energy": "O 98%", "motion": "stretches Ga–O and Mn–O"}, {"frequency_cm-1": 688, "symmetry": "Ag", "relative_intensity": null, "raman_active": true, "kinetic_energy": "O 99%", "motion": "stretches Ga–O and Mn–O"}, {"frequency_cm-1": 732, "symmetry": "Bu (⊥ b)", "relative_intensity": 43, "raman_active": false, "kinetic_energy": "O 86%", "motion": "stretches Mn–O and Ga–O"}, {"frequency_cm-1": 766, "symmetry": "Ag", "relative_intensity": null, "raman_active": true, "kinetic_energy": "O 95%", "motion": "stretches Ga–O and Mn–O"}]}, "structure": {"cell": {"a": 9.516, "b": 5.592, "c": 5.311, "beta": 92.54}, "sites": [["Mn", "2a", 0, 0, 0], ["Mn", "4h", 0, 0.2524, 0.5], ["Ga", "4i", 0.2942, 0, 0.9292], ["O", "4i", 0.0907, 0, 0.325], ["O", "4i", 0.3928, 0, 0.6389], ["O", "8j", 0.1319, 0.2274, 0.882]], "relaxed_in": "r²SCAN+U (U = 1.7 eV on Mn)", "starting_structure": "a calculated one from the Alexandria database"}, "ground_state": {"method": "r²SCAN+U", "program": "dft", "energy_above_hull_meV_per_atom": 12, "magnetic_order": "antiferromagnetic"}, "notes_on_the_results": {"notes": ["The Born charges, as means over directions and each element's atoms, are 3.34 for Mn, 3.34 for Ga and −2.09 for O. A line's dipole needn't follow from the mean Born charges, since their principal values run from 1.71 to 4.48 for Mn, from 2.58 to 4.05 for Ga and from −3.15 to −0.98 for O."]}, "run_times": {"this_property": ["r²SCAN+U finite-difference Γ-point phonons with their ground state (26 atoms, 60 k-points, spin-polarised): 12 min on 16 vCPUs (AMD EPYC).", "r²SCAN+U single point with Berry-phase polarisation, 40 runs (26 atoms, 108 k-points, spin-polarised): 17 to 58 s each on 16 vCPUs (AMD EPYC), summing to 32 min.", "HSE06 single point (26 atoms, 16 k-points, spin-polarised): 4.4 min on 16 vCPUs (AMD EPYC).", "HSE06 DFPT permittivity and Born charges with their ground state (26 atoms, 16 k-points, further k-points of its own for the field's response, spin-polarised): 4.8 min on 32 vCPUs (AMD EPYC).", "Together these used 15 vCPU-hours."]}}